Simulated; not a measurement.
{"formula": "TmTe", "space_group": "Fm-3m", "property": "relaxed structure and ground state", "method": {"name": "r²SCAN", "program": "dft", "in_general": "The crystal is relaxed with density functional theory in a plane-wave PAW code, using r²SCAN, a meta-GGA functional, with spin. DFT starts from a learned potential's guess (PET-MAD or PET-OMat) where that lies near the starting structure, and from the starting structure too where the guess goes far. A few collinear magnetic orders are tried wherever a moment survives, and the relaxation keeps the starting symmetry unless such an order lowers it. All this is at 0 K, for perfectly ordered crystals, without zero-point energy, spin–orbit coupling, a Hubbard U or long-range dispersion forces.", "caveats": ["The formation energy may be measured from another state of elemental Tm than the real one, which is trivalent (Temmerman et al., arXiv:cond-mat/0610263). With 4f in the valence, our tests mostly made that metal partly or wholly divalent.", "The ground state's runs didn't search the filling of the open d or f shell, so a state of lower energy, perhaps with a gap, may have been missed.", "Its ground states have the 4f electrons of Tm in the valence, without multiplets, so a moment is a spin moment alone. The real Tm²⁺ ion also has a larger orbital moment."]}, "notes": ["The formation energy may be measured from another state of elemental Tm than the real one, which is trivalent (Temmerman et al., arXiv:cond-mat/0610263). With 4f in the valence, our tests mostly made that metal partly or wholly divalent."], "structure": {"cell": {"a": 6.256}, "sites": [["Tm", "4a", 0, 0, 0], ["Te", "4b", 0.5, 0.5, 0.5]], "relaxed_in": "r²SCAN", "starting_structure": "a measured one from the Crystallography Open Database", "before_relaxation": {"space_group": "Fm-3m", "cell": {"a": 6.338}, "sites": [["Tm", "4a", 0, 0, 0], ["Te", "4b", 0.5, 0.5, 0.5]]}}, "values": {"volume_Å3_per_atom": 30.6, "density_g_per_cm3": 8.05, "formation_energy_eV_per_atom": -1.761, "band_gap_eV": 0.0, "magnetic_order": "antiferromagnetic", "net_spin_moment_μB_per_formula_unit": 0.0, "largest_atomic_spin_moment_μB": 1.24}, "measured": ["Measured at an unlisted temperature: a = 6.338 Å (Abdusalyamova et al., Journal of Alloys and Compounds 205, 107, 1994; COD 1539394). The relaxed volume is 3.8% smaller."], "notes_on_the_results": {"notes": ["Relaxed TmTe: space group Fm-3m, 2 atoms in the primitive cell, 30.60 Å³ per atom, 8.05 g/cm³", "Neighbours: Tm has 6 Te at 3.13 Å [TmTe₆ octahedron]. Te has 6 Tm at 3.13 Å.", "DFT ends in this structure both from the starting structure and from a learned potential's guess.", "Formation energy: −1.761 eV per atom, from hcp Tm (space group P6_3/mmc, antiferromagnetic in r²SCAN) and trigonal Te (space group P3_121).", "Tm's 4f electrons are in the valence, without spin–orbit coupling or multiplets, so its moment is a spin moment alone. The real Tm²⁺ ion also has a larger orbital moment.", "Magnetism: antiferromagnetic, with no net moment. Spins are opposed in half of the Tm–Tm pairs at 4.42 Å and in 2/3 at 6.26 Å. The spins form (110) layers 2.2 Å apart, two up and two down. The pairs that Te bridges at over 140° are Tm–Te–Tm at 6.26 Å (180°), 2/3 opposed. The moments within atomic spheres, whose radii are about 0.4 of each atom's shortest bond and so grow with it, are Tm ±1.24 μB.", "This is the lowest state found from 14 collinear starts. On the structure relaxed from parallel spins, rougher runs with fewer k-points give the states these energies in meV per Tm, by the share of Tm–Tm pairs that are opposed: this order (half at 4.42 Å and 2/3 at 6.26 Å), −5.4; parallel, 0; half at 4.42 Å and all at 6.26 Å, +2.2; 2/3 at 4.42 Å and 1/3 at 6.26 Å, +42. With the full k-points, and relaxed only where that promised a gain, this state lies 4.8 meV per Tm below parallel spins. This order promised next to none, so its structure is the one to which the parallel start relaxed. The list leaves out further states, from +163 up.", "Band gap (r²SCAN): none, so it is a metal. The density of states at the Fermi level, averaged over about 0.1 eV, is 1.63 per eV per atom."]}, "run_times": {"this_calculation": ["The learned potential PET-OMat, first guess at the structure, which DFT may not use (2 atoms): 6 s on 4 vCPUs (AMD EPYC).", "r²SCAN single point, 17 runs: from 4 s (2 atoms, 6×6×6 k-mesh, spin-polarised, light settings) to 5.8 min (4 atoms, 512 k-points, spin-polarised, light settings) on 4 vCPUs (Intel Xeon), summing to 15 min.", "r²SCAN single point (8 atoms, 864 k-points, spin-polarised): 3.3 min on 16 vCPUs (Intel Xeon).", "r²SCAN relaxation, 4 runs (2 atoms, spin-polarised): from 25 s (8×8×8 k-mesh, 4 steps) to 2.7 min (12×12×12 k-mesh, 7 steps) on 4 vCPUs (Intel Xeon), summing to 5.2 min.", "r²SCAN relaxation (4 atoms, 1,728 k-points, spin-polarised, 4 steps): 2.6 min on 16 vCPUs (Intel Xeon).", "r²SCAN single point with band energies (8 atoms, 864 k-points, bands at 192 k-points, spin-polarised): 2.4 min on 16 vCPUs (Intel Xeon).", "Together these used 3.6 vCPU-hours."]}}